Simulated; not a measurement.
{"formula": "Ni4PdPt4", "space_group": "I4/mmm", "property": "magnetic ground state among collinear orders", "method": {"name": "r²SCAN", "program": "dft", "known_error": "On metals of V to Ni other than oxides and halides in our tests, it told rightly whether a magnet has a net moment or is an antiferromagnet in 82 of 96, made strong magnets' net moments 14% too large on average, and gave moments to 13 of 22 that have no magnetic order. Its competing phases and elements may have used any of our builds. Put on one zero, their energies agreed within 0.13 meV per atom in nine of ten, but about one magnetic run in fifty ended in another state."}, "notes": ["The moments are spins alone, and a site's is that within a sphere whose radius is about 0.4 of its atom's shortest bond.", "The values with spin–orbit coupling rest on a further run, with no atom moved and the spins started along c. All the others leave it out.", "Moments that are too large can reverse the polarisation's sign, as they do in iron.", "In our tests r²SCAN made most magnetic metals' net moments too large, a few by over half. A weak moment can be several times too large, and even a large one may not be real."], "caution": "Some of these results are doubtful; see the notes after them.", "values": {"magnetic_order": "ferromagnetic", "kind_of_order_is_decided_in_this_method": true, "net_moment_μB_per_formula_unit": 5.39, "magnetisation_T": 0.52, "site_moments_μB": {"Ni": 0.99, "Pd": 0.34, "Pt": 0.36}, "spin_polarisation_at_fermi_level_percent": -76, "with_spin_orbit": {"sizes_of_spin_moments_μB": {"Ni": 0.99, "Pd": 0.34, "Pt": 0.35}, "net_spin_moment_μB_per_formula_unit": 5.38}, "without_it_on_the_same_k_points": {"sizes_of_spin_moments_μB": {"Ni": 1.05, "Pd": 0.38, "Pt": 0.4}, "net_spin_moment_μB_per_formula_unit": 5.8}, "list_of_orders": [{"order": "parallel spins", "energy_meV_per_magnetic_atom": 0}, {"order": "spins opposed in all of the Ni–Ni pairs at 2.60 Å and none at 2.74 Å (0.1 μB on Pt)", "energy_meV_per_magnetic_atom": 61}, {"order": "spins opposed in half of the Ni–Ni pairs at 2.60 Å and none at 2.74 Å (0.1 μB on Pt)", "energy_meV_per_magnetic_atom": 63}, {"order": "spins opposed in all of the Ni–Ni pairs at 2.60 Å and all at 2.74 Å (no moment on Pt)", "energy_meV_per_magnetic_atom": 83}]}, "structure": {"cell": {"a": 8.077, "c": 3.696}, "sites": [["Ni", "8h", 0.3301, 0.3301, 0], ["Pd", "2a", 0, 0, 0], ["Pt", "8i", 0.3247, 0, 0]], "relaxed_in": "r²SCAN", "starting_structure": "a calculated one from the Alexandria database"}, "ground_state": {"method": "r²SCAN", "program": "dft", "energy_above_hull_meV_per_atom": 61}, "notes_on_the_results": {"notes": ["By their coarse meshes of k-points, the list's energies can be several meV off.", "The polarisation is averaged over about 0.1 eV, and is negative since it favours the minority spin.", "This is the lowest state found from 12 collinear starts. The list's distances and energies, per Ni, are from rougher runs with fewer k-points, on the structure relaxed from parallel spins. With the two compared states relaxed and with the full k-points, the best other state of short period lies 56 meV per Ni higher. An order that turns over less often, as with two layers up and two down, or unevenly, as with one spin in four, lies closer to parallel spins, at +50 meV per Ni with the full k-points, but isn't counted as the best other state. The list leaves out further states, from +84 up."]}}